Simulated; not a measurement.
{"formula": "Ba3LaNp2O9", "space_group": "Cm", "property": "band gap", "method": {"name": "HSE06, without phonons or spin–orbit coupling", "program": "dft", "known_error": "We have no test on such magnets, and in our tests on four magnetic dioxides of actinides HSE06 missed the measured gap by 0.3 eV on average."}, "notes": ["Whether the gap is direct is judged in the zone of the magnetic cell, which is twice as large as the crystal's primitive cell and folds its bands.", "Spin–orbit coupling, which is left out, splits a partly filled f shell, and may change this gap markedly.", "The remaining notes are on the crystal's structure and ground state.", "A partly filled 5f shell has several states in r²SCAN, and a calculation can end in one that is up to 0.1 eV per atom above the lowest, with another gap and another ranking of the magnetic orders. An order of the 5f electrons can distort a crystal far more here than it really does: in our tests it strained a cubic one by 3.5%.", "The ground state's moments on neptunium are the spins alone, without the orbital moments that spin–orbit coupling brings. The real moments on neptunium, and their order, may be quite different, or they may vanish.", "r²SCAN puts the filled 5f levels of neptunium too high and the empty ones too low, so the real gap may be much wider than r²SCAN's, as it was by 1.5 to 2 eV in our tests of three dioxides.", "r²SCAN can choose the wrong magnetic order, or give one to a crystal that really has none."], "caution": "Some of these results are doubtful; see the notes after them.", "structure": {"cell": {"a": 10.878, "b": 6.265, "c": 7.729, "beta": 90.58}, "sites": [["Ba", "2a", 0, 0, 0], ["Ba", "2a", 0.3178, 0, 0.3403], ["Ba", "2a", 0.6528, 0, 0.6741], ["La", "2a", 0.9995, 0, 0.504], ["Np", "2a", 0.3314, 0, 0.8479], ["Np", "2a", 0.6642, 0, 0.1692], ["O", "2a", 0.204, 0, 0.6546], ["O", "2a", 0.4625, 0, 0.0512], ["O", "2a", 0.8517, 0, 0.2822], ["O", "4b", 0.1149, 0.2571, 0.3561], ["O", "4b", 0.2186, 0.2446, 0.9774], ["O", "4b", 0.4418, 0.2377, 0.7153]], "relaxed_in": "r²SCAN", "starting_structure": "a calculated one from the Alexandria database"}, "values": {"band_gap_eV": 2.76, "gap_type": "indirect, but nearly direct", "least_direct_gap_eV": 2.77, "band_gap_with_spin_orbit_eV": null}, "ground_state": {"method": "r²SCAN", "program": "dft", "energy_above_hull_meV_per_atom": 34, "band_gap_eV": 0.94, "band_gap_with_spin_orbit_eV": 0.76, "magnetic_order": "antiferromagnetic"}, "notes_on_the_results": {"notes": ["HSE06's state is the lower of two that were found with the d or f orbitals filled differently, by 5 meV per atom.", "HSE06 with spin–orbit coupling isn't set up here for magnets. The change that the coupling makes in r²SCAN would leave a gap of 2.58 eV, but what it does to this partly filled shell there needn't hold in HSE06.", "The remaining notes are on the crystal's structure and ground state.", "The crystal's relaxation began in space group P-3m1 with 15 atoms in the primitive cell, and didn't keep that symmetry."]}, "run_times": {"this_property": ["HSE06 single point with band energies, 2 runs (30 atoms, 24 k-points, bands at 3 k-points, spin-polarised): 17 to 24 min each on 32 vCPUs.", "PBEsol+U single point, 2 runs (30 atoms, 9 k-points, spin-polarised): 2.7 to 7.9 min each on 4 vCPUs (Intel Xeon).", "PBEsol+U search for the lowest filling of the orbitals (30 atoms, 9 k-points, spin-polarised, light settings): 15 min on 4 vCPUs (Intel Xeon).", "Together these used 23 vCPU-hours."]}}